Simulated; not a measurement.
{"formula": "Cs2NaAlH6", "space_group": "R-3m", "property": "electric field gradients and quadrupole couplings", "method": {"name": "r²SCAN", "program": "dft", "known_error": "In our tests on 74 crystals, 83 quadrupole couplings of various elements lay typically 10% from the measured ones, and within 25% four times in five, though small ones can be far off."}, "notes": ["The gradients are for atoms at rest. Vzz is the tensor's principal value of largest size. A coupling is the size of eQVzz/h, for the isotope's tabulated quadrupole moment Q (Stone, IAEA, INDC(NDS)-0833, 2021). A site's number counts its element's sites in the structure's order.", "Our tests had no ²H.", "The remaining notes are on the crystal's structure and ground state.", "The gap in r²SCAN is typically 20 to 30% too narrow, by our tests."], "caution": "The crystal's structure or ground state is in some doubt; see the notes after the results.", "structure": {"cell": {"a": 6.147, "c": 29.805}, "sites": [["Cs", "6c", 0, 0, 0.1285], ["Cs", "6c", 0, 0, 0.2838], ["Na", "6c", 0, 0, 0.4042], ["Al", "3a", 0, 0, 0], ["Al", "3b", 0, 0, 0.5], ["H", "18h", 0.1342, 0.8658, 0.4649], ["H", "18h", 0.1383, 0.8617, 0.034]], "relaxed_in": "r²SCAN", "starting_structure": "a guess, made by putting other elements into another crystal's structure, and relaxing or resizing it with learned potentials"}, "values": {"sites": {"Cs1": {"Vzz_1e21_V_per_m2": 0.63, "asymmetry": 0.0, "isotope": "133Cs", "quadrupole_coupling_size_MHz": 0.052, "highest_NQR_line_MHz": 0.011}, "Cs2": {"Vzz_1e21_V_per_m2": 2.85, "asymmetry": 0.0, "isotope": "133Cs", "quadrupole_coupling_size_MHz": 0.236, "highest_NQR_line_MHz": 0.051}, "Na": {"Vzz_1e21_V_per_m2": -0.38, "asymmetry": 0.0, "isotope": "23Na", "quadrupole_coupling_size_MHz": 0.952, "highest_NQR_line_MHz": 0.476}, "Al1": {"Vzz_1e21_V_per_m2": -0.021, "asymmetry": 0.0, "Vzz_axis": "along c", "isotope": "27Al", "quadrupole_coupling_size_MHz": 0.073, "highest_NQR_line_MHz": 0.022}, "Al2": {"Vzz_1e21_V_per_m2": -0.078, "asymmetry": 0.0, "Vzz_axis": "along c", "isotope": "27Al", "quadrupole_coupling_size_MHz": 0.278, "highest_NQR_line_MHz": 0.083}, "H1": {"Vzz_1e21_V_per_m2": 0.5, "asymmetry": 0.23, "isotope": "2H", "quadrupole_coupling_size_MHz": 0.034, "highest_NQR_line_MHz": 0.028}, "H2": {"Vzz_1e21_V_per_m2": 0.6, "asymmetry": 0.04, "isotope": "2H", "quadrupole_coupling_size_MHz": 0.041, "highest_NQR_line_MHz": 0.031}}}, "ground_state": {"method": "r²SCAN", "program": "dft", "energy_above_hull_meV_per_atom": 0, "magnetic_order": "none"}, "notes_on_the_results": {"notes": ["By Löwdin's projections, Al1's p orbital along the axis of Vzz holds 0.65 electrons, and the two across it 0.65 each on average; Al2's p orbital along the axis of Vzz holds 0.72 electrons, and the two across it 0.67 each on average. These counts move charge from anions to cations, so they compare only between sites with like neighbours, and to about 0.03 electron. In our tests an imbalance of under 0.2 electron followed the gradient poorly.", "The remaining notes are on the crystal's structure and ground state.", "Learned potentials relaxed some other structures of this formula and put them higher, and DFT didn't calculate them, so one may still be lower."]}, "run_times": {"this_property": ["r²SCAN single point with electric field gradients (20 atoms, 108 k-points): 4 s on 4 vCPUs (AMD EPYC).", "r²SCAN single point (20 atoms, 108 k-points): 12 s on 4 vCPUs (Intel Xeon).", "Together these used 64 vCPU-seconds."]}}